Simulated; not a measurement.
{"material": "amorphous C₈₉Si₁₁ at 3.115 g/cm³", "nominal_atomic_percent": {"C": 89.0, "Si": 11.0}, "how_its_cells_were_made": "Learned potentials (NEPs) cooled 6 melts of about 100 atoms (starting temperature 4800 to 5500 K) at 43 to 720 K/ps, at the stated density. Of several coolings of each, the amorphous one of lowest energy was annealed by the learned potential PET-MAD. The amorphous ones were 6 from NEP89. VASP, in r²SCAN+rVV10 without spin, then relaxed each glass's atoms at 0 K. Springs hindered gas molecules from forming while it was hot. The density is an input. So fast a quench leaves far more dangling bonds than a real film has, and the composition may really crystallise or unmix.", "cell": "Number 6 of 6. One cell's values scatter about the glass's.", "atoms_in_the_cell": {"C": 89, "Si": 11}, "structure": {"method": "A learned potential's quench, last relaxed in r²SCAN+rVV10 by our DFT code.", "cubic_cell_side_angstrom": 9.023, "positions_angstrom": {"C": [[2.26, 3.32, 0.46], [7.52, 1.08, 7.79], [5.0, 3.82, 3.33], [2.45, 2.49, 8.09], [1.56, 7.22, 6.5], [5.69, 8.51, 1.26], [7.84, 0.81, 1.08], [8.75, 3.62, 2.72], [3.33, 6.11, 1.02], [8.22, 3.83, 7.31], [8.6, 5.4, 6.9], [6.66, 3.58, 7.39], [8.59, 1.22, 8.85], [0.07, 3.61, 8.56], [3.77, 7.46, 3.1], [6.92, 6.24, 1.05], [0.85, 2.56, 2.66], [8.38, 5.27, 4.46], [5.48, 8.75, 7.25], [1.25, 0.35, 3.98], [6.98, 8.64, 0.56], [6.92, 8.69, 7.99], [7.36, 0.79, 5.15], [2.07, 4.68, 6.54], [0.36, 5.88, 3.49], [7.33, 3.19, 2.11], [8.17, 1.17, 6.46], [1.89, 5.87, 3.87], [6.81, 7.93, 3.47], [7.87, 7.69, 7.34], [3.92, 2.84, 2.62], [7.7, 7.46, 1.22], [5.75, 8.64, 2.7], [4.41, 3.84, 6.01], [4.83, 6.39, 3.78], [0.2, 1.21, 3.23], [5.7, 5.83, 7.62], [2.16, 0.68, 4.96], [1.28, 4.43, 9.02], [0.81, 5.33, 1.1], [0.27, 4.95, 2.26], [4.12, 5.09, 3.33], [3.86, 6.37, 6.12], [5.33, 3.34, 4.81], [2.42, 7.11, 3.69], [6.93, 8.32, 4.99], [8.4, 2.82, 4.9], [8.48, 3.95, 4.15], [7.77, 5.92, 5.69], [8.12, 6.32, 8.0], [2.28, 1.06, 1.19], [3.06, 6.09, 8.55], [4.53, 0.02, 4.83], [3.17, 8.75, 5.4], [5.87, 4.14, 6.02], [6.16, 6.59, 3.2], [7.87, 7.44, 5.78], [6.86, 5.82, 8.68], [4.32, 6.47, 7.66], [8.09, 7.98, 2.62], [2.84, 7.45, 5.83], [8.67, 2.68, 6.32], [3.47, 7.45, 1.55], [3.48, 3.72, 1.34], [4.43, 7.99, 8.11], [6.3, 2.03, 7.95], [6.14, 4.17, 2.28], [4.56, 8.07, 0.64], [2.87, 4.82, 4.22], [6.07, 4.59, 8.33], [8.73, 0.27, 2.15], [4.43, 8.81, 3.31], [1.37, 2.34, 1.23], [2.49, 2.05, 5.34], [1.1, 5.78, 6.79], [1.98, 5.21, 7.95], [6.99, 2.05, 1.39], [6.48, 5.64, 2.19], [0.16, 7.28, 3.25], [0.18, 2.44, 0.18], [5.29, 1.29, 7.05], [5.12, 6.61, 5.36], [3.59, 5.1, 1.85], [5.78, 2.06, 0.49], [1.31, 8.02, 3.49], [5.52, 8.12, 5.61], [8.23, 1.59, 4.26], [3.32, 4.93, 5.74], [6.18, 5.64, 6.06]], "Si": [[1.46, 2.95, 6.56], [1.64, 0.86, 8.46], [3.76, 2.28, 6.84], [1.54, 8.5, 1.57], [0.24, 8.5, 6.41], [5.22, 3.76, 0.7], [0.26, 6.91, 0.36], [2.53, 7.88, 8.01], [5.62, 1.53, 5.21], [4.15, 1.19, 1.77], [2.43, 3.02, 3.75]]}}, "density": {"method": "It's an input.", "g_per_cm3": 3.11}, "pressure": {"method": "The static pressure at that density, in r²SCAN+rVV10 by our DFT code.", "known_error": "It was within 1.5 GPa of VASP's in 19 films. It depends on the quench, and isn't a prediction of a deposited film's stress.", "gpa": 3.5}, "thermal_conductivity": {"method": "Calculated by the harmonic theory of Allen and Feldman, in r²SCAN+rVV10 without spin, by our plane-wave PAW DFT code. That relaxed the cell's atoms again at its volume, to 0.003 eV/Å, and found its force constants by perturbation theory, at 500 eV and the k-point (¼, ¼, ¼). They were interpolated to 4×4×4 wavevectors, with the long-ranged forces of the Born charges. A mode's diffusivity sums its couplings to the others by the heat flux, and we gave that sum's delta function a Gaussian's standard deviation of 2.7 meV, which is four spacings of the lower half of the modes. The modes have Bose–Einstein statistics, and the structure is frozen at every temperature. Anharmonicity, the long free paths of sound waves, any electrons' heat and a film's interfaces are left out.", "known_error": "It failed its check, and can read far too low. For 17 films of silicon nitride, silicon and carbon at room temperature, it gave a median 0.7 of the measured value, and 0.4 to 1.0 for eight in ten. It told them apart no better than one constant does. Hydrogenated silicon came out at a third of the measured value, and a bulk diamond-like carbon at under a tenth. Three carbon films read 0.8 to 1.5 at room temperature, and 0.4 to 0.9 at 100 K.", "cautions": ["Some of these results are doubtful; see the notes after them."], "at_300_k_w_per_m_k": 1.68, "along_x_y_and_z_at_300_k_w_per_m_k": [1.58, 1.83, 1.64], "by_temperature_w_per_m_k": {"100 K": 0.424, "150 K": 0.774, "200 K": 1.12, "250 K": 1.42, "300 K": 1.68, "400 K": 2.07, "500 K": 2.32, "600 K": 2.48}, "notes_on_the_results": {"cautions": ["In this cell, halving or doubling the Gaussian changes the value at 300 K by 14%.", "In this cell, halving or doubling the Gaussian changes the value at 100 K by 42%."]}}, "dielectric_response": {"method": "Perturbation theory in r²SCAN+rVV10 by our DFT code, on a shifted 2×2×2 mesh, with the ions' part from the harmonic modes at Γ. One soft mode can dominate that part in a cell.", "known_error": "These weren't checked against measurements, and defect levels in a quenched cell's gap can inflate them. In 16 cells the electronic constant was a median 7% above that of a method in VASP, and the static one 11%.", "electronic_dielectric_constant": 10.6, "static_dielectric_constant": 13.0, "mean_born_charges_e": {"C": -0.31, "Si": 2.5}}, "run_times": ["r²SCAN+rVV10 relaxation, perturbation theory with a field and Allen–Feldman sums in our DFT code (100 atoms): 412 s on 16 vCPUs (AMD EPYC)."]}